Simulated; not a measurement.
{"formula": "C18H24Cl2N4O2", "space_group": "P-1", "property": "Bader charges", "method": {"name": "r²SCAN+rVV10, with Bader's analysis of the density", "program": "our DFT code", "known_error": "In our tests on over 100 crystals, our DFT code's and VASP's mean charges of an element differed by 0.01 e in the median, and by about 0.3 e at most, in perchlorates, where our DFT code's match a calculation with all the electrons."}, "notes": ["Sites are numbered by element in the order of the structure's list, and are given only where an element's atoms differ by 0.05 e or more.", "A Bader charge is not an oxidation state: in a salt it's usually smaller, and in an alloy it also counts how the atoms share the space.", "Our own script averages the atoms' charges, and gives any maximum of the density on a bond between two like atoms of a non-metal or metalloid to those atoms.", "The remaining notes are on the crystal's structure and ground state.", "In a crystal of molecules, the gap in r²SCAN+rVV10 was typically 35 to 45% narrower than by G₀W₀ in our tests."], "values": {"mean_charges_e": {"C": 0.21, "H": 0.23, "O": -1.24, "N": -1.36, "Cl": -0.77}, "charges_of_unlike_sites_e": {"C1": 0.02, "C2": 0.03, "C3": 0.01, "C4": 0.4, "C5": 1.13, "C6": -0.04, "C7": 0.39, "C8": -0.04, "C9": 0.0, "H1": 0.57, "H2": 0.06, "H3": 0.09, "H4": 0.02, "H5": 0.03, "H6": 0.07, "H7": 0.6, "H8": 0.09, "H9": 0.6, "H10": 0.52, "H11": 0.08, "H12": 0.1}, "mean_basin_volumes_Å3": {"C": 9.3, "H": 5.0, "O": 17.7, "N": 13.2, "Cl": 34.9}}, "structure": {"cell": {"a": 6.79, "b": 8.574, "c": 8.668, "alpha": 70.84, "beta": 80.13, "gamma": 70.46}, "sites": [["C", "2i", 0.0203, 0.4542, 0.0898], ["C", "2i", 0.1403, 0.263, 0.1167], ["C", "2i", 0.152, 0.1097, 0.7215], ["C", "2i", 0.1755, 0.1064, 0.5599], ["C", "2i", 0.1751, 0.1669, 0.2909], ["C", "2i", 0.2383, 0.9544, 0.837], ["C", "2i", 0.2814, 0.9543, 0.5163], ["C", "2i", 0.3426, 0.8015, 0.7934], ["C", "2i", 0.3666, 0.7985, 0.6323], ["H", "2i", 0.0099, 0.3567, 0.4125], ["H", "2i", 0.0548, 0.2009, 0.0711], ["H", "2i", 0.0701, 0.2278, 0.7539], ["H", "2i", 0.1106, 0.516, 0.1313], ["H", "2i", 0.1296, 0.532, 0.8373], ["H", "2i", 0.2264, 0.9481, 0.9651], ["H", "2i", 0.271, 0.5443, 0.4423], ["H", "2i", 0.2929, 0.2477, 0.0466], ["H", "2i", 0.3198, 0.4339, 0.6213], ["H", "2i", 0.3364, 0.9102, 0.2817], ["H", "2i", 0.4056, 0.6831, 0.8888], ["H", "2i", 0.4483, 0.6807, 0.5993], ["O", "2i", 0.2076, 0.4854, 0.5458], ["N", "2i", 0.1123, 0.2342, 0.4162], ["N", "2i", 0.2781, 0.9984, 0.3482], ["Cl", "2i", 0.4253, 0.6732, 0.2214]], "relaxed_in": "r²SCAN+rVV10", "starting_structure": "a measured one from the Crystallography Open Database"}, "ground_state": {"method": "r²SCAN+rVV10", "program": "our DFT code", "energy_above_hull_meV_per_atom": 121, "magnetic_order": "none"}, "run_times": {"this_property": ["Our DFT code, r²SCAN+rVV10 single point with Bader charges (50 atoms, 100 k-points): 30 s on 16 vCPUs (AMD EPYC)."]}}